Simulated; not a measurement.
{"formula": "BaSr2AsN", "space_group": "P4/mmm", "property": "Seebeck coefficient against doping and temperature", "of": {"carriers": "electrons"}, "method": {"name": "Boltzmann equation at a constant relaxation time, on r²SCAN's bands with spin–orbit coupling and without rVV10", "program": "The DFT code and BoltzTraP2 26.3.1", "known_error": "In our tests on six undoped semimetals at 300 K, it had the wrong sign in four, and missed the measured coefficients by 9 to 177 μV/K. In later tests with the DFT code on ScAs and WSi₂, whose bands overlap by over 1 eV, it had the right signs, and missed their small coefficients by up to 7 μV/K. In our tests on 18 doped crystals with gaps under 1 eV in r²SCAN, it missed 76 measured coefficients by 24 μV/K in the median, and nine in ten by under 100."}, "notes": ["BoltzTraP2 interpolated the bands from 205 k-points that symmetry leaves distinct, and misses further points near the edges by about 1 meV.", "The undoped values hang on the gap, and the coefficient above all on the assumption that electrons and holes have the same relaxation time.", "Each mass is that of one parabolic band with as many electrons and the same conductivity or Seebeck coefficient. Those are of the electrons alone, and count the undoped crystal's own among them.", "The values without an axis are for grains of all orientations side by side.", "While one sign of carrier conducts, the coefficient depends on how the relaxation time changes with energy, and not on its length. The second set of values has scattering in proportion to the density of states, which in doped crystals missed measurements by more, nearly always falling short, and sometimes had the wrong sign.", "The highest power factor is sought among the dopings of 10¹⁷ to 10²¹ per cm³ that give the coefficient the carriers' own sign, and leave the Fermi level within 0.5 eV of the gap.", "Doping only moves the Fermi level in the static crystal's bands, which is crude at 10²¹ per cm³. Phonon drag and polarons are left out, and whether the crystal can be so doped or so heated isn't calculated."], "caution": "Some of these results are doubtful; see the notes after them.", "values": {"net_doping_per_cm3": [1e+18, 1e+19, 1e+20, 1e+21], "seebeck_coefficient_microvolt_per_K": {"300 K": [-134, -173, -67, null], "600 K": [-62, -124, -124, null], "900 K": [-42, -67, -144, null]}, "seebeck_coefficient_with_scattering_by_density_of_states_microvolt_per_K": {"300 K": [-137, -88, -29, null], "600 K": [-97, -106, -63, null], "900 K": [-90, -94, -86, null]}, "seebeck_coefficient_by_axis_microvolt_per_K": {"a": {"300 K": [-213, -208, -75, null], "600 K": [-187, -210, -136, null], "900 K": [-188, -194, -172, null]}, "c": {"300 K": [-99, -152, -59, null], "600 K": [8, -65, -111, null], "900 K": [47, 18, -114, null]}}, "conductivity_over_relaxation_time_1e18_per_ohm_m_s": {"300 K": [0.33, 1.2, 8.8, null], "600 K": [1.7, 2.0, 8.4, null], "900 K": [4.3, 4.4, 8.7, null]}, "conductivity_over_relaxation_time_by_axis_1e18_per_ohm_m_s": {"a": {"300 K": [0.15, 0.66, 6.7, null], "600 K": [0.93, 1.2, 6.5, null], "900 K": [2.4, 2.7, 6.7, null]}, "c": {"300 K": [0.69, 2.2, 13, null], "600 K": [3.3, 3.6, 12, null], "900 K": [8.0, 8.0, 13, null]}}, "undoped_seebeck_coefficient_microvolt_per_K": {"300 K": -70, "600 K": -54, "900 K": -39}, "undoped_seebeck_coefficient_with_scattering_by_density_of_states_microvolt_per_K": {"300 K": -125, "600 K": -95, "900 K": -89}, "undoped_seebeck_coefficient_by_axis_microvolt_per_K": {"a": {"300 K": -162, "600 K": -183, "900 K": -187}, "c": {"300 K": -32, "600 K": 17, "900 K": 50}}, "undoped_conductivity_over_relaxation_time_1e18_per_ohm_m_s": {"300 K": 0.29, "600 K": 1.7, "900 K": 4.2}, "undoped_conductivity_over_relaxation_time_by_axis_1e18_per_ohm_m_s": {"a": {"300 K": 0.13, "600 K": 0.91, "900 K": 2.4}, "c": {"300 K": 0.62, "600 K": 3.3, "900 K": 8.0}}, "undoped_carriers_of_each_sign_per_cm3": {"300 K": 1.5e+18, "600 K": 1.1e+19, "900 K": 3.2e+19}, "fermi_level_above_the_conduction_band_bottom_eV": {"300 K": [-0.01, 0.04, 0.18, null], "600 K": [-0.01, 0.02, 0.16, null], "900 K": [0.01, 0.02, 0.13, null]}, "conductivity_mass_in_electron_masses": {"300 K": [0.23, 0.25, 0.32, null], "600 K": [0.29, 0.29, 0.34, null], "900 K": [0.33, 0.34, 0.36, null]}, "seebeck_mass_in_electron_masses": {"300 K": [0.33, 0.38, 0.5, null], "600 K": [0.45, 0.45, 0.52, null], "900 K": [0.51, 0.51, 0.54, null]}, "highest_power_factor_over_relaxation_time_1e10_W_per_m_K2_s": {"300 K": 4.5, "600 K": 13, "900 K": 24}, "doping_at_that_power_factor_per_cm3": {"300 K": 4e+19, "600 K": 1e+20, "900 K": 3e+20}, "seebeck_coefficient_at_that_power_factor_microvolt_per_K": {"300 K": -110, "600 K": -107, "900 K": -108}, "gap_of_these_bands_eV": 0.07}, "structure": {"cell": {"a": 5.103, "c": 5.347}, "sites": [["Ba", "1a", 0, 0, 0], ["Sr", "2e", 0, 0.5, 0.5], ["As", "1c", 0.5, 0.5, 0], ["N", "1b", 0, 0, 0.5]], "relaxed_in": "r²SCAN+rVV10", "starting_structure": "a calculated one from the Alexandria database"}, "ground_state": {"method": "r²SCAN+rVV10", "program": "dft", "energy_above_hull_meV_per_atom": 70, "magnetic_order": "none"}, "notes_on_the_results": {"notes": ["The undoped crystal's own electrons and holes change the coefficient by 10 μV/K or more up to 10¹⁸ per cm³ at 300 K, up to 10¹⁹ at 600 K and up to 10²⁰ at 900 K, and the second set's often at heavier doping and lower temperature too. Those values hang on the gap, and on giving electrons and holes the same relaxation time. r²SCAN usually makes a gap too narrow. HSE06 gives these bands a gap of 0.50 eV.", "The bands have a gap of 0.07 eV, against a gap of 0.07 eV without spin–orbit coupling. A narrow gap or an overlap can change much with the method, and these results with it.", "Within 0.3 eV of their bottom, the conduction bands have minima at Γ (one valley) and at Γ (one valley, 0.06 eV higher).", "If the real crystal has a gap, even HSE06 may leave it too narrow or closed, since the structure was relaxed without one, which can move the bonds that set it.", "A null Seebeck coefficient at one doping is where the Fermi level would lie over 0.5 eV beyond the gap, which wasn't calculated.", "The remaining notes are on the crystal's structure and ground state.", "The ground state's bands, in r²SCAN+rVV10, touch or overlap only slightly, and that functional can close a real gap."]}, "run_times": {"this_property": ["r²SCAN single point, 2 runs (5 atoms): 5 s (5×5×5 k-mesh) and 11 s (588 k-points) on 4 vCPUs (AMD EPYC).", "r²SCAN single point with band energies, 2 runs (5 atoms, 320 k-points): 8 s (bands at 3 k-points) and 13 s (bands at 165 k-points) on 4 vCPUs (AMD EPYC).", "r²SCAN+SOC single point with band energies, 4 runs (5 atoms, 360 k-points): from 11 s (bands at 36 k-points) to 39 s (bands at 73 k-points) on 16 vCPUs (Intel Xeon), summing to 93 s.", "BoltzTraP2, band interpolation and Boltzmann transport (5 atoms, 11 bands, 205 irreducible k-points): 11 s on 4 vCPUs (AMD EPYC).", "BoltzTraP2, band interpolation and search for valleys (5 atoms, 11 bands, 205 irreducible k-points): 7 s on 4 vCPUs (AMD EPYC).", "Together these used 28 vCPU-minutes."]}}